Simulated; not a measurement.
{"material": "P4/mmm TiAlN₂(001) [rock salt (100)] on P4/mmm TiAl(110)", "family": "joints between two conductors", "design": {"substrate": "TiAl", "film": "TiAlN2", "fit": 1}, "method": "One abrupt interface between two stoichiometric slabs in vacuum, at 0 K, with the film strained to the substrate. Indices are on the axes of each space group's standard setting. Each crystal was relaxed beforehand in r²SCAN+rVV10 in VASP. The learned potential PET-MAD ranked its faces and endings, and with D3 chose the arrangement, and but for magnetic metals and some other magnets set the film's thinning and inner displacements and each slab's far face, which DFT holds as they are. r²SCAN+rVV10 in our DFT code (PAW, 480 eV, dipole correction) relaxed up to 6 Å on each side of the interface, and the same atoms of each slab alone, for up to three pairs of endings. The values are those of the pair with the highest work of separation less the cost of its two cuts, which is the potential's less what the bare slabs gain in DFT.", "check_against_measurements": {"summary": "The works were compared with published values for 30 pairs. The 6 pairs of solid elements, whose values rest on estimated surface energies, were 0.27 J/m² off (root mean square), but the 24 of a metal on a carbide, nitride or boride, mostly measured as liquid drops and then raised by 28% (the median by which the solid metals' calculated surface energies exceed their liquids' measured surface tensions), were 1.3 J/m² too high on average, and their differences hardly beat predicting none (1.15 against 1.26 J/m²). The work functions of 41 faces, nearly all of elements, were 0.31 eV off, and 0.11 eV too low on average. Works between other compounds, and the distance, are unchecked. About a fifth of the library was added after this comparison: most of its magnets, ordered alloys and semimetals, every crystal of over 24 atoms, and those with Pr, Nd or a noble gas.", "properties": {"work of separation": {"bar": "missed, with an error in a change of 1.18 J/m², against a bar of 0.45 and 1.44 for predicting no change", "least_change_taken_as_resolved": "1.45 J/m²"}, "contact potential": {"bar": "missed, with an error in a change of 0.41 eV, against a bar of 0.30 and 0.82 for predicting no change", "least_change_taken_as_resolved": "0.45 eV"}}}, "warnings": ["Under this face, TiAlN₂'s ordered cell has planes with unlike shares of Al and Ti, where a random alloy's are alike. So its bare levels and the values belong to this ordering and ending, and needn't be the alloy's.", "TiAlN₂ is a small ordered cell, which stands for a crystal whose mixed atoms are usually disordered.", "Nothing tests how far the two crystals would react in time, or whether this interface could be grown. Other faces, endings or oxygen contents can give very different values."], "substrate": {"formula": "TiAl", "space_group": "P4/mmm", "lattice_lengths_A": [2.806, 2.806, 4.061], "face": "(110)", "cells_in_the_ending": 1, "outer_planes_before_relaxing": "TiAl, TiAl at 2.0 Å", "on_the_relaxed_bare_face": "each element's outermost atom lies at a depth of 0.0 Å for Al and 0.0 Å for Ti", "bare_work_function_eV": 4.18}, "film": {"formula": "TiAlN2", "space_group": "P4/mmm", "lattice_lengths_A": [2.923, 2.923, 4.207], "face": "(001)", "cells_in_the_ending": 1, "outer_planes_before_relaxing": "TiN, AlN at 2.1 Å", "on_the_relaxed_bare_face": "each element's outermost atom lies at a depth of 0.0 Å for N, 0.0 Å for Ti and 2.1 Å for Al", "note": "The lattice lengths are the unstrained crystal's, and the bare levels the strained film's.", "bare_work_function_eV": 1.98}, "fit": "2 cells of TiAlN₂(001) on 1 of TiAl(110), with [1-10] along [1-10], in 16.1 Å² and 36 atoms; the film is strained by −1.8% and −4.0% in the plane and +2.7% along its normal", "values": {"work_of_separation_J_per_m2": 3.74, "shortest_distance_across_A": 2.28, "contact_potential_eV": -2.21}, "standard_errors": {}, "definitions": {"work_of_separation_J_per_m2": "The energy to part the interface into two relaxed slabs, with the film still strained.", "shortest_distance_across_A": "The shortest distance between an atom of the substrate and one of the film.", "contact_potential_eV": "The film's work function less the substrate's, on the bare faces that join."}, "search": ["the learned potential PET-MAD, with D3's dispersion, relaxed 32 placings of 2 pairs of endings, and has a work of separation of 3.73 J/m² for this one", "TiAl ends, before relaxing and in one cell of its face, in TiAl, TiAl at 2.0 Å", "TiAlN₂ ends, before relaxing and in one cell of its face, in TiN, AlN at 2.1 Å", "TiAl's (110) is (100) on the fcc-like axes that are often used for it", "TiAlN₂'s indices are on its ordered cell's axes, and its (001) is the (100) face of its parent rock salt"], "other_endings": ["in the same DFT with TiAlN₂ ending in AlN, TiN at 2.1 Å, which ranks 1.32 J/m² behind: contact potential −1.86 eV and work of separation 2.45 J/m², with a bare work function of 2.33 eV for TiAlN₂ and N–Ti nearest across (its joined cell's furthest atom, of Al, moved 0.15 Å)"], "bonding": "shortest distance across 2.28 Å (N–Ti, the film's atom first); contacts within 1.17 times their covalent radii and 0.7 Å of both atoms' shortest: N–Ti 6.2 per nm² at 2.28 Å, Ti–Al 24.8 per nm² at 2.86–2.87 Å, Ti–Ti 24.8 per nm² at 2.87–2.93 Å", "structure": {"cell_A": [[3.969, 0.0, 0.0], [0.0, 4.061, 0.0], [0.0, 0.0, 35.84]], "symbols": "Ti Al Ti Al Ti Al Ti Al Ti Al Ti Al Al N Ti N Al N Ti N Al N Ti N Al N Ti N Al N Ti N Al N Ti N", "substrate_atoms": 12, "positions_from_the_learned_potential_A": [[1.98, 4.06, 6.53], [3.97, 2.03, 6.54], [0.0, 4.06, 8.5], [1.98, 2.03, 8.47], [1.98, 4.06, 10.47], [3.97, 2.03, 10.47], [0.0, 0.0, 12.43], [1.98, 2.03, 12.43], [1.99, 0.0, 14.38], [3.97, 2.03, 14.39], [3.97, 0.0, 16.35], [1.98, 2.03, 16.41], [1.98, 2.04, 29.22], [1.98, 0.0, 29.31], [1.99, 0.0, 27.1], [1.99, 2.03, 27.1], [1.99, 2.04, 24.96], [1.99, 0.01, 24.96], [1.98, 0.0, 22.82], [1.98, 2.04, 22.87], [1.98, 2.04, 20.67], [1.98, 0.0, 20.73], [1.98, 0.0, 18.41], [1.98, 2.03, 18.74], [0.0, 0.01, 29.22], [3.97, 2.04, 29.31], [0.0, 2.03, 27.1], [0.0, 0.0, 27.1], [0.0, 0.01, 24.96], [0.0, 2.04, 24.96], [0.0, 2.03, 22.82], [0.0, 0.0, 22.87], [0.0, 0.01, 20.62], [3.97, 2.04, 20.74], [3.97, 2.03, 18.48], [3.97, 0.0, 18.61]], "relaxed_positions_A": [[1.98, 4.06, 6.53], [3.97, 2.03, 6.54], [0.0, 4.06, 8.5], [1.98, 2.03, 8.47], [1.98, 4.06, 10.47], [3.97, 2.03, 10.47], [-0.0, -0.0, 12.43], [1.98, 2.03, 12.44], [1.98, 0.0, 14.37], [3.97, 2.03, 14.4], [3.97, 0.0, 16.38], [1.98, 2.03, 16.42], [1.98, 2.03, 29.35], [1.98, 0.0, 29.43], [1.99, -0.0, 27.22], [1.99, 2.03, 27.22], [1.98, 2.03, 25.09], [1.98, 0.0, 25.09], [1.98, 0.0, 22.92], [1.98, 2.03, 22.96], [1.98, 2.03, 20.72], [1.98, 0.0, 20.8], [1.98, 0.0, 18.45], [1.98, 2.03, 18.79], [0.0, 0.0, 29.35], [3.97, 2.03, 29.43], [0.0, 2.03, 27.22], [0.0, 0.0, 27.22], [0.0, 0.0, 25.09], [0.0, 2.03, 25.09], [0.0, 2.03, 22.92], [0.0, 0.0, 22.97], [0.0, 0.0, 20.67], [3.97, 2.03, 20.81], [3.97, 2.03, 18.48], [3.97, 0.0, 18.65]], "largest_force_eV_per_A": 0.035}, "run_times": ["structure search with the learned potential PET-MAD and D3 (36 atoms): 127 s on 16 vCPUs (AMD EPYC).", "r²SCAN+rVV10 relaxation of a slab in our DFT code, 4 runs (12 to 36 atoms): 13 to 44 s each on 16 vCPUs (AMD EPYC, Intel Xeon).", "r²SCAN+rVV10 single point of a slab in our DFT code, 4 runs (12 to 36 atoms): 9 to 43 s each on 16 vCPUs (AMD EPYC).", "r²SCAN+rVV10 relaxation of a slab in our DFT code (24 atoms): 63 s on 16 vCPUs (Intel Xeon).", "r²SCAN+rVV10 single point of a slab in our DFT code (24 atoms): 37 s on 16 vCPUs (AMD EPYC)."]}